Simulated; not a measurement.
{"material": "amorphous SiO₂/largely crystalline HfO₂ with an oxide layer of Ce, at 10.9×10¹⁴ cations/cm²", "family": "thinner and thicker dipole layers between amorphous silica and largely crystalline hafnia", "design": {"dopant": "Ce", "codopant": null, "share": 50, "cations": 12}, "added_cations_1e14_per_cm2": {"Ce": 10.88}, "method": "Learned potentials made this structure. NEP89 quenched the two films, and PET-MAD relaxed them, and then, with every mass set to 25 u, melted the middle of the stack at 5000 K, held it at 3200 K for 4.5 ps, cooled it to 1400 K in 9 ps and then to 100 K, and relaxed it. r²SCAN at 500 eV (PAW, Γ point, dipole correction) then relaxed it for up to 12 steps, towards 0.12 eV/Å. Atoms tagged 0 stayed where the potentials put them, and those tagged 2 moved as one body. The undoped stacks' and crystalline oxides' values were calculated beforehand in the DFT code, with the same PAW files. A threshold shift is the vacuum step of a blank, which is the same stack with a layer of HfO₂, less this stack's. The blank's layer has as many cations as this one. What HSE06 adds to the blank is taken from a blank with eight. No cell was tested for whether bonds still join the silica to the hafnia.", "check_against_measurements": "At this dose the method failed its check. With La, Al and Y, mean shifts from the blank were 0.37 V off, where predicting no shift gives 0.29, though the three came out in the measured order. From the stack with no layer, which wasn't the check's zero, they were 0.20 V off. The measured values were interpolated or scaled from other doses, and the other elements and quantities are unchecked at this one. No measured shift was compared for Ce.", "limits": "There is no silicon channel, gate metal or fixed charge, and the layer was put at the interface by hand. The potentials have no explicit long-range electrostatics. PET-MAD's energies favour large dipoles more than r²SCAN's do, so it probably exaggerates differences between layers. The slab's free faces can set its gap. The melt's height is fixed by an assumed volume for each oxide, which the added thickness mostly repeats.", "note": "This is one small glass. Its step scatters from glass to glass by 0.6 to 1.2 V, depending on the layer, so only the mean of many is a prediction. A state's shares are as the DFT code divides it among the atoms, and another division would give other shares.", "zero_of_the_shifts": "The blank only adds HfO₂ to HfO₂, which should shift nothing, yet its vacuum step lies 0.41 ± 0.05 V from that of the stack with no layer, for an unknown cause. So the zero of these shifts is unsure by about that much, and those from the blank were mostly more negative than the measured ones.", "threshold_shift_of_all_cells_V": {"mean": -0.742, "standard_error": 0.063, "cells": 125, "mean_from_the_stack_with_no_layer": -0.341}, "r2SCAN": {"vacuum_step_hafnia_less_silica_eV": -1.93, "slab_gap_eV": 1.683, "highest_filled_state_shares": {"O": 0.93, "Si": 0.0, "Hf": 0.04, "Ce": 0.03}, "lowest_empty_state_shares": {"O": 0.03, "Si": 0.0, "Hf": 0.0, "Ce": 0.97}, "threshold_shift_V": 0.059, "largest_force_left_eV_per_angstrom": 0.092, "dopants": {"Ce": {"effective_coordination_number": 4.93, "oxygen_bond_angstrom": 2.229, "share_of_its_oxygens_on_Si": 0.47, "share_of_its_oxygens_on_Hf": 0.47}}, "Si_O_Si_bridges": 36, "oxygens_on_one_Si": 24, "O_O_bonds": 0}, "structure_from_the_learned_potentials": {"cell_angstrom": [10.5, 10.5, 31.0], "elements": "O Si Si O Si Si O O O O O O O O Si Si O Si O O Si O Si O O O O O O O O O Si Si Si Si O Si O O O O O O O O O Si Si Si O O Si O Si Si Si O O Si O Si O O O O O O O O Si O O O O Hf O Hf Hf O O Hf O O Hf O O O O O O O O O Hf O O O O Hf Hf O Hf Hf Hf O O Hf O Hf O O Hf Hf Hf O Hf O Hf Hf O Hf O O O O O O O O O O O O Hf O O Hf O O Hf Hf O O O O O O O O O O O Ce O O Ce Ce Ce O Ce Ce O O O O Ce Ce Ce Ce O O Ce O Ce O O O O O", "tags": "001111010100100111101010100001111000001110011111100001000101111000001001212112212111211222221112121212211222212222211212111111122121111222211212111111111111111111111111111111111111", "positions_angstrom": [[3.792, 8.636, 7.691], [7.759, 6.128, 5.958], [9.49, 2.866, 9.466], [3.523, 9.762, 15.381], [0.681, 8.319, 9.114], [3.449, 7.192, 10.488], [2.529, 9.743, 5.762], [6.033, 2.791, 10.074], [0.84, 8.974, 7.565], [9.869, 7.239, 9.138], [9.82, 1.981, 8.094], [0.315, 0.647, 6.074], [2.072, 7.615, 9.675], [5.934, 2.507, 5.668], [5.158, 8.145, 8.432], [7.572, 0.695, 11.091], [4.459, 3.206, 16.134], [3.104, 1.657, 8.905], [3.064, 0.328, 17.843], [5.305, 6.587, 8.05], [8.832, 9.773, 13.389], [7.894, 6.068, 7.569], [7.267, 7.934, 15.116], [7.062, 10.428, 5.622], [6.688, 1.486, 12.229], [6.581, 5.103, 5.51], [7.075, 1.338, 7.82], [5.059, 8.904, 5.385], [7.426, 7.683, 5.549], [3.402, 7.076, 12.079], [3.878, 5.615, 9.896], [4.72, 8.15, 9.999], [1.004, 7.395, 16.656], [0.003, 4.905, 6.097], [1.467, 10.311, 6.847], [2.9, 5.617, 5.891], [6.392, 8.9, 7.69], [5.436, 4.038, 5.975], [1.077, 5.566, 11.332], [9.519, 4.898, 13.746], [6.493, 0.216, 9.996], [0.161, 3.307, 5.944], [8.515, 2.015, 5.771], [7.072, 3.893, 12.467], [8.375, 0.502, 14.324], [0.389, 2.858, 10.28], [2.952, 3.273, 8.858], [0.597, 2.636, 16.693], [6.058, 1.488, 9.064], [7.073, 1.446, 6.201], [10.377, 5.223, 7.696], [4.625, 1.343, 8.399], [3.629, 8.592, 6.055], [8.854, 4.415, 9.402], [6.535, 8.962, 6.051], [9.963, 1.967, 6.474], [4.356, 5.309, 8.315], [8.323, 8.328, 13.921], [9.2, 5.596, 5.376], [6.005, 2.959, 11.732], [2.693, 1.355, 10.456], [4.152, 10.156, 16.822], [0.401, 9.562, 10.112], [1.372, 5.433, 5.423], [4.016, 4.548, 5.304], [2.956, 5.472, 7.517], [5.168, 4.098, 7.591], [2.117, 0.875, 7.921], [8.366, 10.013, 11.814], [3.246, 7.139, 5.483], [9.157, 5.873, 8.549], [2.227, 0.802, 13.253], [4.315, 7.577, 25.696], [4.794, 1.513, 21.384], [0.818, 10.391, 25.651], [6.02, 3.23, 20.756], [2.553, 5.308, 19.19], [0.817, 3.771, 24.161], [4.318, 9.023, 24.174], [5.299, 5.766, 17.779], [6.069, 5.186, 23.679], [2.574, 4.801, 21.205], [6.869, 7.785, 19.11], [1.815, 7.977, 14.139], [4.316, 3.77, 24.163], [7.337, 3.592, 15.774], [5.166, 8.534, 21.676], [6.069, 10.436, 23.689], [0.816, 5.137, 25.636], [7.815, 10.39, 25.65], [7.819, 5.138, 25.636], [2.567, 5.185, 23.68], [7.77, 9.391, 22.004], [0.413, 7.192, 18.17], [3.772, 1.229, 19.562], [7.814, 2.333, 25.692], [3.82, 6.438, 21.276], [7.814, 7.578, 25.695], [2.593, 6.966, 16.646], [6.066, 6.433, 25.266], [0.304, 5.326, 18.937], [4.315, 2.331, 25.694], [0.817, 9.025, 24.176], [6.839, 9.783, 17.936], [7.224, 5.735, 18.58], [2.568, 2.656, 23.879], [9.567, 7.91, 23.884], [7.817, 9.024, 24.175], [9.566, 10.437, 23.694], [6.09, 10.438, 21.456], [6.066, 7.91, 23.883], [2.566, 10.437, 23.692], [9.566, 6.432, 25.266], [9.565, 1.189, 25.275], [2.566, 6.432, 25.266], [10.455, 8.586, 20.712], [9.282, 5.139, 21.548], [0.817, 2.333, 25.691], [8.515, 8.231, 20.535], [6.066, 1.186, 25.273], [2.348, 0.127, 20.551], [8.956, 5.078, 15.73], [7.729, 3.883, 22.015], [2.551, 8.399, 19.245], [10.36, 0.874, 20.554], [2.561, 2.77, 20.4], [7.813, 6.736, 21.983], [9.566, 2.658, 23.88], [4.321, 10.389, 25.648], [8.925, 6.263, 19.857], [4.318, 5.136, 25.636], [4.498, 4.064, 22.018], [3.081, 5.137, 14.756], [7.58, 1.223, 17.708], [6.21, 2.634, 17.161], [9.568, 5.185, 23.679], [6.065, 2.657, 23.88], [7.816, 3.772, 24.162], [2.567, 7.911, 23.884], [0.891, 3.657, 22.156], [5.768, 6.446, 21.998], [2.567, 1.188, 25.274], [0.73, 5.764, 20.929], [0.817, 7.577, 25.695], [0.125, 1.519, 17.781], [5.381, 10.238, 19.543], [0.141, 6.4, 15.664], [0.778, 9.02, 16.555], [4.891, 2.796, 18.919], [1.746, 2.017, 15.694], [8.592, 1.765, 10.346], [4.889, 8.818, 17.42], [5.777, 7.915, 14.472], [3.295, 2.946, 14.191], [6.161, 5.392, 20.338], [7.245, 1.541, 20.745], [8.444, 2.639, 13.778], [0.737, 9.605, 19.107], [4.327, 7.663, 19.354], [9.046, 5.174, 17.699], [1.402, 1.526, 21.772], [1.397, 10.288, 14.838], [4.466, 3.17, 12.217], [9.77, 3.812, 19.99], [1.801, 3.703, 12.95], [8.583, 9.753, 19.118], [3.428, 4.875, 17.183], [2.307, 3.902, 10.794], [3.752, 7.466, 14.391], [8.921, 1.901, 19.287], [10.455, 9.741, 13.214], [7.552, 6.476, 15.754], [0.724, 0.702, 11.452], [10.032, 1.935, 12.732], [0.884, 5.816, 13.353], [1.17, 3.982, 17.476], [9.899, 3.154, 15.735], [7.482, 8.993, 16.302], [7.178, 3.629, 18.821], [5.43, 0.678, 16.788]]}, "structure_after_r2SCAN": {"cell_angstrom": [10.5, 10.5, 31.0], "elements": "O Si Si O Si Si O O O O O O O O Si Si O Si O O Si O Si O O O O O O O O O Si Si Si Si O Si O O O O O O O O O Si Si Si O O Si O Si Si Si O O Si O Si O O O O O O O O Si O O O O Hf O Hf Hf O O Hf O O Hf O O O O O O O O O Hf O O O O Hf Hf O Hf Hf Hf O O Hf O Hf O O Hf Hf Hf O Hf O Hf Hf O Hf O O O O O O O O O O O O Hf O O Hf O O Hf Hf O O O O O O O O O O O Ce O O Ce Ce Ce O Ce Ce O O O O Ce Ce Ce Ce O O Ce O Ce O O O O O", "tags": "001111010100100111101010100001111000001110011111100001000101111000001001212112212111211222221112121212211222212222211212111111122121111222211212111111111111111111111111111111111111", "positions_angstrom": [[3.792, 8.636, 7.691], [7.759, 6.128, 5.958], [9.514, 2.879, 9.455], [3.706, 9.988, 15.33], [0.664, 8.321, 9.1], [3.427, 7.191, 10.459], [2.529, 9.743, 5.762], [6.091, 2.831, 10.019], [0.84, 8.974, 7.565], [9.859, 7.244, 9.13], [9.82, 1.981, 8.094], [0.315, 0.647, 6.074], [2.066, 7.631, 9.649], [5.934, 2.507, 5.668], [5.158, 8.145, 8.432], [7.599, 0.736, 11.108], [4.727, 3.474, 16.05], [3.11, 1.674, 8.88], [3.285, 0.555, 17.813], [5.305, 6.587, 8.05], [8.924, 9.857, 13.401], [7.894, 6.068, 7.569], [7.456, 8.038, 15.219], [7.062, 10.428, 5.622], [6.74, 1.584, 12.224], [6.581, 5.103, 5.51], [7.075, 1.338, 7.82], [5.059, 8.904, 5.385], [7.426, 7.683, 5.549], [3.33, 7.069, 12.054], [3.87, 5.62, 9.893], [4.707, 8.15, 10.002], [1.217, 7.589, 16.534], [0.003, 4.905, 6.097], [1.467, 10.311, 6.847], [2.9, 5.617, 5.891], [6.392, 8.9, 7.69], [5.436, 4.038, 5.975], [1.07, 5.605, 11.204], [9.651, 5.08, 13.672], [6.508, 0.252, 10.025], [0.161, 3.307, 5.944], [8.515, 2.015, 5.771], [7.162, 4.006, 12.365], [8.495, 0.635, 14.279], [0.432, 2.873, 10.23], [2.96, 3.287, 8.829], [0.88, 2.843, 16.596], [6.063, 1.495, 9.057], [7.073, 1.446, 6.201], [10.377, 5.223, 7.696], [4.625, 1.343, 8.399], [3.629, 8.592, 6.055], [8.869, 4.419, 9.415], [6.535, 8.962, 6.051], [9.963, 1.967, 6.474], [4.356, 5.309, 8.315], [8.474, 8.392, 13.97], [9.2, 5.596, 5.376], [6.099, 3.048, 11.662], [2.731, 1.37, 10.434], [4.352, 10.39, 16.76], [0.365, 9.548, 10.111], [1.372, 5.433, 5.423], [4.016, 4.548, 5.304], [2.956, 5.472, 7.517], [5.168, 4.098, 7.591], [2.117, 0.875, 7.921], [8.366, 10.046, 11.85], [3.246, 7.139, 5.483], [9.157, 5.873, 8.549], [2.308, 0.959, 13.147], [4.629, 7.829, 25.602], [5.116, 1.774, 21.314], [1.131, 10.643, 25.557], [6.329, 3.518, 20.646], [2.798, 5.511, 19.129], [1.131, 4.023, 24.067], [4.631, 9.275, 24.08], [5.505, 6.023, 17.748], [6.383, 5.438, 23.585], [2.867, 5.057, 21.131], [7.144, 8.035, 18.985], [1.981, 8.209, 14.082], [4.63, 4.022, 24.069], [7.586, 3.8, 15.661], [5.536, 8.753, 21.514], [6.383, 10.688, 23.595], [1.13, 5.388, 25.542], [8.128, 10.642, 25.556], [8.133, 5.39, 25.542], [2.881, 5.437, 23.586], [8.098, 9.65, 21.909], [0.66, 7.349, 18.042], [4.072, 1.469, 19.528], [8.128, 2.585, 25.598], [4.11, 6.704, 21.181], [8.128, 7.829, 25.601], [2.813, 7.179, 16.5], [6.38, 6.685, 25.172], [0.584, 5.529, 18.872], [4.629, 2.583, 25.6], [1.131, 9.276, 24.082], [7.072, 10.055, 17.876], [7.538, 6.013, 18.402], [2.881, 2.908, 23.785], [9.881, 8.162, 23.79], [8.13, 9.276, 24.081], [9.879, 10.688, 23.6], [6.434, 10.71, 21.373], [6.38, 8.162, 23.789], [2.88, 10.689, 23.598], [9.88, 6.683, 25.172], [9.879, 1.441, 25.181], [2.88, 6.684, 25.172], [10.728, 8.822, 20.556], [9.542, 5.418, 21.458], [1.13, 2.585, 25.597], [8.798, 8.492, 20.409], [6.38, 1.437, 25.179], [2.652, 0.357, 20.496], [9.216, 5.223, 15.673], [8.006, 4.145, 21.925], [2.812, 8.603, 19.101], [10.674, 1.111, 20.372], [2.868, 3.004, 20.348], [8.128, 7.0, 21.888], [9.88, 2.91, 23.786], [4.634, 10.641, 25.554], [9.189, 6.5, 19.718], [4.632, 5.388, 25.542], [4.819, 4.346, 21.908], [3.339, 5.344, 14.707], [7.813, 1.478, 17.589], [6.442, 2.872, 17.092], [9.881, 5.437, 23.585], [6.379, 2.909, 23.786], [8.129, 4.024, 24.068], [2.881, 8.163, 23.79], [1.222, 3.9, 22.068], [6.09, 6.671, 21.899], [2.88, 1.439, 25.18], [0.991, 6.014, 20.864], [1.13, 7.829, 25.601], [0.397, 1.689, 17.632], [5.658, 10.493, 19.478], [0.359, 6.591, 15.535], [0.987, 9.214, 16.478], [5.144, 3.041, 18.825], [2.037, 2.234, 15.607], [8.651, 1.779, 10.377], [5.112, 9.074, 17.37], [5.976, 7.871, 14.588], [3.504, 3.202, 14.146], [6.472, 5.673, 20.218], [7.542, 1.812, 20.626], [8.583, 2.792, 13.7], [1.099, 9.857, 18.977], [4.646, 7.936, 19.319], [9.38, 5.238, 17.629], [1.64, 1.772, 21.671], [1.548, 10.492, 14.761], [4.558, 3.276, 12.137], [10.04, 4.037, 19.944], [1.946, 3.967, 12.957], [8.792, 10.042, 19.049], [3.683, 5.115, 17.123], [2.325, 3.922, 10.767], [3.902, 7.644, 14.345], [9.2, 2.158, 19.154], [10.541, 9.836, 13.179], [7.824, 6.676, 16.066], [0.774, 0.729, 11.39], [10.194, 2.042, 12.714], [0.993, 6.043, 13.196], [1.459, 4.168, 17.396], [10.178, 3.349, 15.633], [7.678, 9.234, 16.252], [7.426, 3.901, 18.7], [5.614, 0.936, 16.702]]}, "run_times": ["melt and quench of 2 cells with the learned potential PET-MAD, 64 runs (180 atoms): 2,544 to 5,465 s each on 4 vCPUs (AMD EPYC, Intel Xeon).", "r²SCAN relaxation, 127 runs (180 atoms): 558 to 12,392 s each on 16 vCPUs (AMD EPYC, Intel Xeon).", "HSE06 single point, 4 runs (180 atoms): 775 to 987 s each on 16 vCPUs (AMD EPYC, Intel Xeon)."]}